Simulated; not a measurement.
{"formula": "Y7CoS5", "space_group": "Cmcm", "property": "band gap", "method": {"name": "HSE06, without phonons or spin–orbit coupling", "program": "dft", "known_error": "In our tests HSE06 left no gap in two magnets that are measured to have one of about 1 eV or more."}, "notes": ["The calculation keeps the crystal's symmetry, so it could miss a gap that needs orbitals or charges to order, or atoms to pair.", "The remaining notes are on the crystal's structure and ground state.", "r²SCAN can give a metal moments that are too large, or that the real one lacks, and can choose the wrong order."], "caution": "The crystal's structure or ground state is in some doubt; see the notes after the results.", "structure": {"cell": {"a": 3.848, "b": 12.88, "c": 23.532}, "sites": [["Y", "4c", 0, 0.4642, 0.25], ["Y", "8f", 0, 0.0901, 0.612], ["Y", "8f", 0, 0.1929, 0.1789], ["Y", "8f", 0, 0.3626, 0.5363], ["Co", "4c", 0, 0.8027, 0.25], ["S", "4a", 0, 0, 0], ["S", "8f", 0, 0.2757, 0.0708], ["S", "8f", 0, 0.4493, 0.6411]], "relaxed_in": "r²SCAN", "starting_structure": "a calculated one from the Alexandria database"}, "values": {"band_gap_eV": 0.0}, "ground_state": {"method": "r²SCAN", "program": "dft", "energy_above_hull_meV_per_atom": 5, "band_gap_eV": 0.0, "magnetic_order": "antiferromagnetic", "kind_of_order_is_decided_in_this_method": false}, "notes_on_the_results": {"notes": ["The remaining notes are on the crystal's structure and ground state.", "The magnetic order is undecided, since the lowest states are too close to rank with confidence."]}, "run_times": {"this_property": ["HSE06 single point with band energies, 2 runs (52 atoms, 12 k-points, bands at 3 k-points, spin-polarised): 42 min to 3.3 h each on 32 vCPUs (Intel Xeon).", "PBEsol+U single point, 2 runs (52 atoms, 12 k-points, spin-polarised): 21 to 61 s each on 16 vCPUs (Intel Xeon).", "PBEsol+U search for the lowest filling of the orbitals (52 atoms, 12 k-points, spin-polarised, light settings): 71 s on 16 vCPUs (Intel Xeon).", "Together these used 128 vCPU-hours."]}}